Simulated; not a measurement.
{"formula": "Sr2LaSbO6", "space_group": "P2_1/c", "property": "elastic stiffness", "method": {"name": "r²SCAN, from the stresses under strains of about 1% with the atoms relaxed, at 0 K", "program": "dft", "known_error": "In our tests of r²SCAN on semiconductors and insulators without moments, the bulk modulus was typically 6% from the measured one (167 crystals), and the shear modulus 4%, mostly too high (57)."}, "notes": ["The constants are the independent ones, in Voigt's notation, with x along a and y in the plane of a and b.", "The first three moduli are a polycrystal's, as Hill's means of Reuss's and Voigt's bounds, and they give the sound speeds and the Debye temperature. The hydrostatic bulk modulus is a single crystal's, in the limit of zero pressure. The minimum conductivity is Cahill's estimate of what vibrations alone would carry in the same solid fully disordered, at high temperature, and isn't the crystal's.", "An elastically stable crystal can still have unstable vibrations.", "The values leave out spin–orbit coupling.", "The remaining notes are on the crystal's structure and ground state.", "The gap in r²SCAN is typically 20 to 30% too narrow, by our tests."], "caution": "The crystal's structure or ground state is in some doubt; see the notes after the results.", "structure": {"cell": {"a": 5.907, "b": 6.055, "c": 10.266, "beta": 124.69}, "sites": [["Sr", "4e", 0.2618, 0.0444, 0.7492], ["La", "2a", 0, 0, 0], ["Sb", "2d", 0.5, 0, 0.5], ["O", "4e", 0.1792, 0.0369, 0.2742], ["O", "4e", 0.2745, 0.6859, 0.0463], ["O", "4e", 0.3758, 0.229, 0.0557]], "relaxed_in": "r²SCAN", "starting_structure": "a calculated one from the Materials Project"}, "values": {"bulk_modulus_GPa": 130, "shear_modulus_GPa": 58.5, "young_modulus_GPa": 153, "poisson_ratio": 0.3, "elastically_stable": true, "elastic_constants_GPa": {"C11": 197, "C12": 113, "C13": 80.2, "C22": 211, "C23": 75.5, "C33": 226, "C44": 59.1, "C55": 49.5, "C66": 73.1, "C15": -1.8, "C25": 12.2, "C35": -13.0, "C46": 8.7}, "density_g_per_cm3": 5.85, "hydrostatic_bulk_modulus_GPa": 130, "bulk_modulus_bounds_GPa": [130, 130], "shear_modulus_bounds_GPa": [56.4, 60.6], "universal_anisotropy_index": 0.37, "bulk_over_shear_modulus": 2.22, "young_moduli_along_x_y_z_GPa": [127, 136, 183], "linear_compressibilities_along_x_y_z_per_TPa": [2.63, 2.35, 2.72], "longitudinal_sound_speed_km_per_s": 5.96, "transverse_sound_speed_km_per_s": 3.16, "mean_sound_speed_km_per_s": 3.53, "debye_temperature_K": 426, "minimum_lattice_thermal_conductivity_W_per_m_K": 1.1}, "measured": ["Measured on Sr2LaSbO6 (cubic, Fm-3m): density 5.91 g/cm³."], "ground_state": {"method": "r²SCAN", "program": "dft", "energy_above_hull_meV_per_atom": 0, "magnetic_order": "none"}, "notes_on_the_results": {"notes": ["The remaining notes are on the crystal's structure and ground state.", "Learned potentials relaxed some other structures of this formula and put them higher, and DFT didn't calculate them, so one may still be lower."]}, "run_times": {"this_property": ["r²SCAN relaxation in a fixed cell for the elastic constants, 9 runs (20 atoms, 75 k-points): from 8 s (1 step) to 26 s (5 steps) on 16 vCPUs (AMD EPYC), summing to 2.7 min."]}}